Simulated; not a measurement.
{"formula": "LaAlSn", "space_group": "I4_1md", "property": "vacancy", "of": {"defect": "Al vacancy", "charge": 0}, "method": {"name": "r²SCAN supercell, relaxed in a fixed cell", "program": "dft", "known_error": "In 25 pure metals the vacancy's energy was 0.3 eV from the measured one on average and up to 1.1 eV off; no alloy or metallic compound was checked, and of magnetic compounds only two oxides, whose O vacancies were 0.3 and 0.9 eV too high."}, "notes": ["It is in a supercell of 54 atoms that repeats every 12.4 Å.", "Its cell was run without spin, so no moment was looked for.", "The values leave out spin–orbit coupling."], "caution": "The crystal's structure or ground state is in some doubt; see the notes after the results.", "values": {"formation_energy_with_its_atom_put_in_its_element_eV": -0.09, "the_same_with_no_atom_moved_eV": 0.35, "element_as": "fcc Al (space group Fm-3m)", "change_of_net_moment_muB": null}, "structure": {"cell": {"a": 4.543, "c": 15.708}, "sites": [["La", "4a", 0, 0, 0], ["Al", "4a", 0, 0, 0.4163], ["Sn", "4a", 0, 0, 0.5823]], "relaxed_in": "r²SCAN", "starting_structure": "a calculated one from the Alexandria database"}, "ground_state": {"method": "r²SCAN", "program": "dft", "energy_above_hull_meV_per_atom": 0, "magnetic_order": "none"}, "notes_on_the_results": {"notes": ["Since its energy is below zero, the perfect crystal would give up some Al to the element. The energy with no atom moved is rough, since it adds the gain by relaxing as found on the relaxation's coarser k-points.", "Relaxing moves the nearest atoms: 3 Sn by 0.29 Å inwards.", "The final run's finer k-points raised the vacancy's energy by 0.19 eV, which is included. A learned potential (PET-OMat) gave DFT its first guess. It finds the crystal itself ready to distort, which may be its own error, so it didn't look for other minima, and one may be lower.", "The remaining notes are on the crystal's structure and ground state.", "The ground state's bands, in r²SCAN, touch or overlap only slightly, and that functional can close a real gap."]}, "run_times": {"this_property": ["The learned potential PET-OMat, relaxations of a supercell with a vacancy (53 atoms, 1 defect position): 47 s on 16 vCPUs (AMD EPYC).", "r²SCAN relaxation in a fixed cell, 2 runs (16 k-points): 42 s (54 atoms, 4 steps) and 43 s (53 atoms, 5 steps) on 16 vCPUs.", "r²SCAN single point, 2 runs (6 atoms): 4 s (144 k-points) and 36 s (1,125 k-points) on 4 vCPUs.", "r²SCAN single point, 2 runs (53 atoms): 25 s (16 k-points) and 86 s (5×5×5 k-mesh) on 16 vCPUs.", "Together these used 67 vCPU-minutes.", "Its runs, timed or not, include those on the perfect crystal, but not any shared ones behind its element's energy."]}}